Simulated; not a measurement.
{"step": "ZrCl* → Zr* + Cl*", "face": "ZrSi₂(021)", "about": "Part of a network of reactions for the thermal atomic layer deposition of ZrSi2 on itself. The slab was cut from the crystal at rev-vdW-DF2's lattice (a = 3.698, b = 14.789, c = 3.674 Å), and is 8.9 Å thick, with its lowest 56% of atoms held and Si outermost. In rev-vdW-DF2 it had the lowest surface energy, by only 2.8%, of 36 endings of 9 low-index faces that aren't polar, each in its smallest cell, at chemical potentials midway between those of the film's equilibria with its two neighbouring solids. In rev-vdW-DF2's tests of this slab with Cl, CO and an adatom, a finer k-mesh than the energies' moved an energy of adsorption by up to 0.02 eV (1.3%), a wider cell (where the site was the same) by 0.03 eV (2.3%), and more held layers by 0.10 eV (7.1%), where the percentages are of those energies' mean size. By rev-vdW-DF2's static energies this ending would take up more Si even at the film's Si-poor limit, so a lone fragment here binds to a face that would probably be partly covered.", "method": "Plane-wave PAW DFT in our DFT code. rev-vdW-DF2 made the structures and vibrations, from starts that learned potentials proposed, and r²SCAN+rVV10, optB88-vdW and RPBE are single points on those structures. optB88-vdW is close kin to rev-vdW-DF2, so their agreement shows little, and RPBE has no dispersion, so it binds large fragments too weakly. A star marks what is adsorbed. Each fragment is alone in its cell on a clean face, where a film that grows is crowded and rough. Energies are electronic, with no zero-point energy unless they say so. The slab is Zr18Si36, with its lowest 30 atoms held, in a cell of 0.92 nm² by 25 Å, with a dipole correction. Its k-mesh is 2×2 shifted for structures and 3×3 for energies, which are extrapolated from a Gaussian smearing of 0.2 eV. Each energy had a search for lower electronic states. rev-vdW-DF2's also tested for a magnet, and the other methods have spin only where it found one. Wavenumbers are with the slab held still, so by the reduced mass the stretch of a bond to one of its atoms is too low, by up to about half where that atom is much the lighter. Reactants and products are each at their lowest found, and apart, from runs that aren't among those timed here. Atoms count as bonded within 1.22 times the sum of their covalent radii plus 0.1 Å, and hollows of different stacking aren't told apart.", "search": "The learned potential PET-MAD began 18 scans and 40 guesses with the bonds half made, and refined the lowest, which it also tried at 24 other places. Another learned potential climbed from 32 copies of the lowest tops. DFT tried 3 of the lowest paths, and a lower one may exist. Moves between sites and conformers are taken to be faster than the step. One calculator jumped between all these structures, which is the likely cause of any warning on its trajectory's energy.", "known_errors": ["Against 15 barriers of small molecules on Ru, Rh, Ir and NiAl, derived from measurements (three are those of functionals that match molecular beams, one of them RPBE), the mean absolute error was 0.41 eV (46% of the mean size) in rev-vdW-DF2, 0.50 (55%) in r²SCAN+rVV10, 0.35 (39%) in optB88-vdW and 0.16 (18%) in RPBE. On average rev-vdW-DF2 put the 7 from the gas 0.56 eV (77%) too low, the 5 splittings on the surface 0.29 eV (31%) too low and the 3 recombinations 0.28 eV (22%) too high. In rev-vdW-DF2, 29 differences between them of over 0.2 eV (0.87 on average) were 58% off, and 86% had the right sign. So rev-vdW-DF2 missed our pass mark (0.2 eV and 25%, with differences under 50% off and 85% right in sign). RPBE met it. Trends between faces are barely tested. No measured case had a halogen, a precursor or a large ligand, or was on Mo or a silicide.", "In all 26 whole reactions that were checked against tabulated enthalpies (of metal halides, carbonyls and RuO₄), all four methods put the way from the gaseous precursor to the film too far uphill, by a mean 1.6 to 1.9 eV a molecule (47% to 57% of the mean size). Their spread doesn't show this error, and how it's shared among the steps is unknown.", "A random 162 steps were searched again on PET-MAD alone, about three times as hard and from another seed. In rev-vdW-DF2 its top was over 0.1 eV lower (about 14% of a typical barrier) in 24, and that much higher in 11. Only 10 of the lower ones were converged saddles that lead to the products, and those were at most 0.5 eV lower.", "As a test of the program alone, VASP made r²SCAN+rVV10 single points on the same structures for 1099 steps of smaller fragments without spin. Its barriers differed from our DFT code's by a mean 0.004 eV (0.6% of their mean size), and by at most 0.03."], "outcome": "The top is a saddle that was converged on DFT's forces, with a negative curvature along its mode. DFT relaxations from its two sides gave the structures before and after it. Those could stop at 0.05 eV/Å, so either may be a shelf and no true minimum.", "top_above_the_reactants_eV": {"rev-vdW-DF2": 1.32, "r²SCAN+rVV10": 1.5, "optB88-vdW": 1.37, "RPBE": 1.64, "range": "0.32 eV, 22% of their mean size (0.18 eV without RPBE)"}, "reaction_energy_eV": {"rev-vdW-DF2": 0.65, "r²SCAN+rVV10": 0.66, "optB88-vdW": 0.72, "RPBE": 0.89, "range": "0.24 eV, 33% of their mean size (0.07 eV without RPBE)", "signs": "agree"}, "rates": {"about": "By transition-state theory, at kT/h over the highest in free energy of the top and the two sides, with no tunnelling, diffusion or count of equivalent paths. Where two fragments meet, a constant is per site, and is to be multiplied by both coverages. The adsorbate's atoms vibrate harmonically on a rigid slab, with imaginary modes and those under 50 cm⁻¹ raised to that, which understates the entropy of what is loosely bound.", "°C": [200, 300, 400], "forward": {"rev-vdW-DF2_zero_point_change_to_the_top_eV": -0.01, "rev-vdW-DF2_prefactor_over_the_top_at_300_°C_per_s": "1.2e+12", "log10_rate_constant_per_s": {"rev-vdW-DF2": [-1.9, 0.5, 2.3], "r²SCAN+rVV10": [-3.7, -1.0, 1.0], "optB88-vdW": [-2.4, 0.1, 1.9], "RPBE": [-5.3, -2.2, -0.1], "range": [3.4, 2.7, 2.4], "range_without_RPBE": [1.8, 1.5, 1.3]}}, "backward": {"rev-vdW-DF2_zero_point_change_to_the_top_eV": -0.02, "rev-vdW-DF2_prefactor_over_the_top_at_300_°C_per_s": "5.6e+12", "log10_rate_constant_per_s": {"rev-vdW-DF2": [5.7, 6.9, 7.8], "r²SCAN+rVV10": [4.0, 5.5, 6.6], "optB88-vdW": [5.9, 7.2, 8.0], "RPBE": [4.9, 6.3, 7.2], "range": [1.9, 1.7, 1.4], "range_without_RPBE": [1.9, 1.7, 1.4]}}}, "in_rev-vdW-DF2": {"apart": {"ZrCl*": "Zr to 4 Si and 2 Zr", "Zr*": "Zr to 4 Si and 3 Zr", "Cl*": "Cl to 1 Si and 1 Zr"}, "along_the_path": {"before": {"eV_against_the_top_on_the_structures_mesh": -1.34, "parting_Zr1–Cl2_Å": 2.36, "bonded": "Zr to 4 Si and 2 Zr"}, "top": {"eV_against_the_top_on_the_structures_mesh": 0.0, "parting_Zr1–Cl2_Å": 3.28, "bonded": "Zr to 4 Si and 3 Zr; Cl to 1 Si and 1 Zr"}, "after": {"eV_against_the_top_on_the_structures_mesh": -0.27, "parting_Zr1–Cl2_Å": 4.07, "bonded": "Zr to 4 Si and 3 Zr; Cl to 1 Si and 2 Zr"}}, "at_the_top": {"bonds_to_the_slab_Å": {"Zr1–Si(s)": [2.58, 2.65, 2.74, 3.06], "Zr1–Zr(s)": [2.91, 3.08, 3.84], "Cl2–Zr(s)": [2.66], "Cl2–Si(s)": [2.69]}, "bader_charge_e": 0.39, "bader_charges_e": {"Zr1": 1.07, "Cl2": -0.68}, "work_function_eV": {"clean": 4.95, "with_it": 4.26}, "d_band_centre_of_the_bonded_atoms_when_clean_eV": 1.3, "largest_move_of_a_slab_atom_Å": 0.35, "wavenumbers_cm-1": "127i 86 128 149 176 193", "structure_Å": "Zr1 0.00 0.00 0.65; Cl2 -2.61 -1.91 1.19; Si(s) 0.54 -0.19 -2.03; Zr(s) 2.81 -1.76 -1.29; Zr(s) -2.15 -0.75 -1.15; Zr(s) 0.02 2.48 -1.17; Si(s) 2.28 0.94 -0.31; Si(s) 0.21 -2.32 -0.45; Si(s) -2.40 1.79 0.05; Si(s) -4.87 -1.00 0.05"}}, "run_times": ["a search for a fragment's poses with the learned potential PET-MAD (56 atoms): 149 s on 16 vCPUs (Intel Xeon).", "a search for a step's saddles with the learned potential PET-MAD (56 atoms): 1,273 s on 16 vCPUs (Intel Xeon).", "rev-vdW-DF2 search for a saddle and its ends in our DFT code, with the learned potential PET-MAD choosing the steps, 2 runs (56 atoms): 255 to 632 s each on 16 vCPUs (AMD EPYC, Intel Xeon).", "rev-vdW-DF2 relaxation of a slab in our DFT code (54 atoms): 18 s on 16 vCPUs (AMD EPYC).", "rev-vdW-DF2 single point on a slab in our DFT code, with a search for lower electronic states, 3 runs (54 to 56 atoms): 11 to 250 s each on 16 vCPUs (AMD EPYC, Intel Xeon).", "r²SCAN+rVV10 single point on a slab in our DFT code, with a search for lower electronic states, 2 runs (54 to 56 atoms): 80 to 105 s each on 16 vCPUs (AMD EPYC, Intel Xeon).", "optB88-vdW single point on a slab in our DFT code, with a search for lower electronic states, 2 runs (54 to 56 atoms): 36 to 50 s each on 16 vCPUs (AMD EPYC, Intel Xeon).", "RPBE single point on a slab in our DFT code, with a search for lower electronic states, 2 runs (54 to 56 atoms): 16 s each on 16 vCPUs (AMD EPYC).", "searches for saddles and their ends with a learned potential, and not DFT (56 atoms): 17 s on one shared H100.", "rev-vdW-DF2 force constants of an adsorbate by finite differences in our DFT code (56 atoms): 68 s on 16 vCPUs (AMD EPYC)."]}